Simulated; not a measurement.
{"formula": "ZrNbAlC", "space_group": "P6_3mc", "property": "orbital make-up of the electronic states", "method": {"name": "r²SCAN, with Löwdin's projections of the states", "program": "our DFT code", "known_error": "In our tests on 61 crystals, our DFT code and VASP agreed within 0.05 eV on a centre and 1 point on a share nine times in ten, but another choice of orbitals often changes a share by 10 to 60% of itself, and typically moves a centre by 0.1 eV, or by 0.3 for an early metal's d and 0.7 for a metal's p."}, "notes": ["Our DFT code projects the states on free atoms' orbitals, made orthogonal by Löwdin's method, and our own script averages over energy, so counts and shares are approximate.", "A shell's centre is the mean energy of the middle 80% of its filled states, over all its element's atoms, and its marks are the means around their 10% and 90% points. Its count includes its share of the bonds, so a formally empty shell has one too.", "Energies are from the Fermi level, and states are counted down to −17 eV. A shell may have gaps between its marks, so its centre is a mean and needn't be a level. Weight in a distant band can pull a mark far out, and the centre too.", "Densities of states are of both spins, and are converged to about 5%, except beside narrow peaks and in dips. Those at the Fermi level are averaged over about 0.1 eV, so beside a steep edge they take in its tail.", "The rest of the states lies in shells that aren't named, such as most elements' outer s, or in no orbital, as between the atoms. Most metals' empty p shells aren't projected on, so their neighbours' counts and shares take in part of that weight."], "structure": {"cell": {"a": 3.196, "c": 14.298}, "sites": [["Zr", "2b", "1/3", "2/3", 0], ["Nb", "2b", "1/3", "2/3", 0.3226], ["Al", "2b", "1/3", "2/3", 0.667], ["C", "2a", 0, 0, 0.4062]], "relaxed_in": "r²SCAN", "starting_structure": "a calculated one from the Open Quantum Materials Database"}, "values": {"filled_shells": {"Zr 4d": {"electrons_per_atom": 3.0, "centre_eV": -2.6, "lower_mark_eV": null, "upper_mark_eV": -0.6}, "Nb 4d": {"electrons_per_atom": 4.1, "centre_eV": -2.86, "lower_mark_eV": null, "upper_mark_eV": -0.7}, "Al 3p": {"electrons_per_atom": 2.2, "centre_eV": -2.46, "lower_mark_eV": -6.0, "upper_mark_eV": -0.9}, "C 2p": {"electrons_per_atom": 3.2, "centre_eV": -3.89, "lower_mark_eV": -5.2, "upper_mark_eV": -2.6}}, "states_at_the_fermi_level_per_eV_per_atom": 0.31, "mean_states_per_eV_per_atom_in_ranges_from_the_fermi_level": {"−1.5 to 0 eV": 0.51, "−0.3 to 0 eV": 0.28, "0 to 0.3 eV": 0.35, "0 to 1.5 eV": 0.4}, "shares_at_the_fermi_level_percent": {"Nb 4d": 40, "Zr 4d": 40, "Al 3p": 11, "C 2p": 3, "the rest": 5}, "states_at_the_fermi_level_per_eV_per_atom_of_its_element": {"Zr 4d": 0.51, "Nb 4d": 0.51, "Al 3p": 0.14, "C 2p": 0.043}}, "ground_state": {"method": "r²SCAN", "program": "our DFT code", "energy_above_hull_meV_per_atom": 47, "magnetic_order": "none"}, "notes_on_the_results": {"notes": ["Part of Zr 4d lies far down, among the s bands, which pull its lower mark down to −7.1 eV, so that isn't given as a value.", "Part of Nb 4d lies far down, among the s bands, which pull its lower mark down to −7.0 eV, so that isn't given as a value.", "Within 1.5 eV of the Fermi level the density of states, per eV and atom and averaged over about 0.1 eV, is highest (0.98) at −1.10 eV. It stays above half of that from −2.28 to −0.83 eV, which reaches beyond those 1.5 eV. Within 1.5 eV of the Fermi level it is lowest (0.26) at −0.20 eV."]}, "run_times": {"this_property": ["Our DFT code, r²SCAN single point with density of states (8 atoms, 507 k-points, 2,880-point k-mesh for the density of states): 40 s on 4 vCPUs (AMD EPYC)."]}}